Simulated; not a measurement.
{"formula": "Ca2YNpO6", "space_group": "R3", "property": "refractive index and optical absorption", "method": {"name": "r²SCAN by independent particles, moved to HSE06's gap, without excitons, local fields, phonons or spin–orbit coupling", "program": "dft", "known_error": "We have no test on magnets, and in our tests on 54 other crystals with direct gaps over 1.2 eV, it missed the refractive index measured below the gap by 3% on average."}, "notes": ["Spin–orbit coupling, which is left out, splits a partly filled f shell, and may change the gap and this spectrum markedly.", "The onsets share the error of HSE06's gap. We have no test on such magnets, and in our tests on four magnetic dioxides of actinides HSE06 missed the measured gap by 0.3 eV on average.", "Coordinates of k are in the reciprocal axes of the conventional cell.", "The remaining notes are on the crystal's structure and ground state.", "A partly filled 5f shell has several states in r²SCAN, and a calculation can end in one that is up to 0.1 eV per atom above the lowest, with another gap and another ranking of the magnetic orders.", "The ground state's moments on neptunium are the spins alone, without the orbital moments that spin–orbit coupling brings. The real moments on neptunium, and their order, may be quite different, or they may vanish.", "r²SCAN puts the filled 5f levels of neptunium too high and the empty ones too low, so the real gap may be much wider than r²SCAN's, as it was by 1.5 to 2 eV in our tests of three dioxides.", "With spin–orbit coupling a gap in r²SCAN is usually too narrow, so it needn't be nearer the real one than the gap without.", "r²SCAN can choose the wrong magnetic order, or give one to a crystal that really has none."], "caution": "Some of these results are doubtful; see the notes after them.", "values": {"refractive_index_at_long_wavelengths": 1.92, "electronic_permittivity": 3.7, "refractive_index_at_589_nm": 1.96, "refractive_index_at_589_nm_by_polarisation": {"across c": 1.96, "along c": 1.95}, "birefringence_at_long_wavelengths": 0.019, "birefringence_at_589_nm": 0.019, "abbe_number": 33, "onset_of_direct_absorption_at_1_per_μm_eV": 3.25, "onset_above_band_gap_eV": 0.09, "onset_of_direct_absorption_at_10_per_μm_eV": 5.43, "direct_absorption_at_589_nm_per_μm": 0, "efficiency_of_an_ideal_solar_cell_0.5_μm_thick_by_direct_absorption_percent": 1.9}, "structure": {"cell": {"a": 5.818, "c": 14.92}, "sites": [["Ca", "3a", 0, 0, 0], ["Ca", "3a", 0, 0, 0.4962], ["Y", "3a", 0, 0, 0.2189], ["Np", "3a", 0, 0, 0.7142], ["O", "9b", 0.0566, 0.3472, 0.7837], ["O", "9b", 0.0639, 0.6965, 0.2881]], "relaxed_in": "r²SCAN", "starting_structure": "a calculated one from the Alexandria database"}, "ground_state": {"method": "r²SCAN", "program": "dft", "energy_above_hull_meV_per_atom": 50, "magnetic_order": "ferromagnetic", "kind_of_order_is_decided_in_this_method": false}, "notes_on_the_results": {"notes": ["Every transition is moved up by 2.03 eV, which makes the least direct gap 3.17 eV, as in HSE06. That is also its band gap, to within 0.02 eV.", "The transition across r²SCAN's least direct gap, at a point near k = (0.45, −0.09, 0.56), is forbidden or nearly so: its Kane energy 2|p|²/m is under 0.01 eV. No transition at that point up to 3.0 eV higher has a mean Kane energy of 1 eV.", "The polarisations' onsets lie close together: their spread, from where one reaches 1 per μm to where all do, is 0.04 eV.", "Up to 10 eV, the mean ε₂, smoothed by 0.1 eV, has peaks of 0.19 at 3.6 eV and 3.3 at 7.8 eV.", "Sunlight (AM1.5G) offers 1.2 mA/cm² above the band gap of 3.16 eV, of which a film 500 nm thick on a mirror, with no reflection at its front, absorbs 0.7. With only the radiative loss of a perfect absorber with that gap, a film's efficiency would be 1.9%. That is as uncertain as the absorption near the edge.", "The shift exceeds the gap that it corrects, so the strength of the absorption near the edge is uncertain. Where that absorption is strong, the index is uncertain too, even at long wavelengths. In a magnet one shift for all transitions is crude, and those within an ion's own shell, which colour many such crystals, are missing. Its magnetic order, with its orbitals, has less symmetry than the given structure, and so adds to any difference between polarisations. Domains, or warmth, would average that part out. With Np, spin–orbit coupling could lower the edge by anything from almost nothing to about 1.2 eV, and no value from this spectrum is corrected for that. If p, d or f levels of Np form a band edge, spin–orbit coupling mixes them, which can brighten a weak or forbidden transition, though not one that parity forbids. r²SCAN misplaces the f levels of Np, so the transitions from or to them are unreliable.", "The order of its spins splits polarisations that the given structure makes alike, so the spread of the onsets is unsure, and the birefringence may owe something to that order.", "The remaining notes are on the crystal's structure and ground state.", "The magnetic order is undecided, since the lowest states are too close to rank with confidence.", "A distortion to a lower symmetry strains the crystal by up to 0.4% and shifts atoms by up to 0.02 Å, which is averaged out in the structure that is given."]}, "run_times": {"this_property": ["HSE06 single point with band energies, 2 runs (10 atoms, 60 k-points, bands at 10 k-points, spin-polarised): 11 to 31 min each on 16 vCPUs (Intel Xeon).", "PBEsol+U single point, 2 runs (10 atoms, 3×3×3 k-mesh, spin-polarised): 23 s to 1.9 min each on 4 vCPUs (Intel Xeon).", "PBEsol+U search for the lowest filling of the orbitals (10 atoms, 3×3×3 k-mesh, spin-polarised, light settings): 2.9 min on 4 vCPUs (Intel Xeon).", "r²SCAN single point with independent-particle optics, 2 runs (10 atoms, 294 k-points, spin-polarised): 2.3 min (1 k-point for the optics, 41 empty bands) and 10 min (59 empty bands, k·p interpolation between the k-points) on 16 vCPUs (Intel Xeon).", "Together these used 15 vCPU-hours."]}}